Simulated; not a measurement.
{"material": "amorphous SiO₂/largely crystalline HfO₂ with an oxide layer of Y", "family": "dipole layers between amorphous silica and largely crystalline hafnia", "design": {"dopant": "Y", "codopant": null, "share": 50}, "added_cations_1e14_per_cm2": {"Y": 7.26}, "method": "Learned potentials made this structure. NEP89 quenched the two films, and PET-MAD relaxed them, and then, with every mass set to 25 u, melted the middle of the stack at 5000 K, held it at 3200 K for 4.5 ps, cooled it to 1400 K in 9 ps and then to 100 K, and relaxed it. r²SCAN at 500 eV (PAW, Γ point, dipole correction) then relaxed it for up to 12 steps, towards 0.12 eV/Å. Atoms tagged 0 stayed where the potentials put them, and those tagged 2 moved as one body. The undoped stacks' and crystalline oxides' values were calculated beforehand in the DFT code, with the same PAW files. A threshold shift is the vacuum step of a blank, which is the same stack with a layer of HfO₂, less this stack's.", "check_against_measurements": "This method missed its check: for six elements, differences between mean shifts were 0.32 V off, where 0.25 was allowed and predicting no change gives 0.44. That supports a large change's direction, and not its size. The other quantities are unchecked. Measured with Y alone, in other stacks: −0.14 V for 0.1 nm of its oxide, and −0.22 V for 0.7 nm (Zheng et al., IEEE Transactions on Electron Devices, 2022).", "limits": "There is no silicon channel, gate metal or fixed charge, and the layer was put at the interface by hand. The potentials have no explicit long-range electrostatics. PET-MAD's energies favour large dipoles more than r²SCAN's do, so it probably exaggerates differences between layers. The slab's free faces can set its gap. The melt's height is fixed by an assumed volume for each oxide, which the added thickness mostly repeats.", "note": "This is one small glass. Its step scatters from glass to glass by 0.6 to 1.2 V, depending on the layer, so only the mean of many is a prediction. A state's shares are as the DFT code divides it among the atoms, and another division would give other shares.", "zero_of_the_shifts": "The blank only adds HfO₂ to HfO₂, which should shift nothing, yet its vacuum step lies 0.26 ± 0.05 V from that of the stack with no layer, for an unknown cause. So the zero of these shifts is unsure by about that much, and those from the blank were mostly more negative than the measured ones.", "threshold_shift_of_all_cells_V": {"mean": -0.468, "standard_error": 0.07, "cells": 128, "mean_from_the_stack_with_no_layer": -0.203}, "r2SCAN": {"vacuum_step_hafnia_less_silica_eV": 0.102, "slab_gap_eV": 3.831, "highest_filled_state_shares": {"Si": 0.0, "O": 0.95, "Hf": 0.05, "Y": 0.0}, "lowest_empty_state_shares": {"Si": 0.19, "O": 0.66, "Hf": 0.07, "Y": 0.07}, "threshold_shift_V": -1.88, "largest_force_left_eV_per_angstrom": 0.054, "dopants": {"Y": {"effective_coordination_number": 4.78, "oxygen_bond_angstrom": 2.241, "share_of_its_oxygens_on_Si": 0.29, "share_of_its_oxygens_on_Hf": 0.68}}, "Si_O_Si_bridges": 44, "oxygens_on_one_Si": 8, "O_O_bonds": 0}, "structure_from_the_learned_potentials": {"cell_angstrom": [10.5, 10.5, 29.0], "elements": "Si O O Si O O O O O O O O O O Si O O O O Si O Si O Si O O O Si O O Si O Si Si O O O O O Si O O Si Si Si Si Si O O O O O O Si Si O O O Si Si Si Si O O O O O O Si Si O O O O O Hf O O Hf Hf O O O Hf Hf O Hf O Hf O O Hf O O O O O O O O O O Hf Hf O Hf O Hf Hf Hf O O Hf O O O O O O O O Hf O O O O O O Hf O O Hf O Hf Hf O Hf O Hf Hf Hf O O O O Y O O Y Y O O O Y O O Y Y Y O O O O Y", "tags": "01100000110010110111111101010010011001101110101111100110110000110000011012222112121222122211122222122121112111112111221112112121122211112221212211111111111111111111", "positions_angstrom": [[5.218, 5.362, 7.872], [1.33, 6.186, 11.468], [8.313, 3.823, 9.413], [4.324, 3.213, 5.983], [1.137, 1.319, 5.799], [6.629, 0.207, 6.002], [0.399, 10.289, 7.953], [4.559, 6.758, 7.313], [2.678, 4.924, 9.504], [3.176, 1.554, 12.5], [2.836, 3.386, 5.342], [2.194, 7.564, 6.529], [0.911, 8.084, 9.684], [7.838, 1.337, 8.119], [1.818, 3.573, 9.122], [9.523, 6.091, 10.121], [4.456, 1.588, 6.112], [9.091, 9.237, 9.753], [6.508, 6.112, 11.561], [9.797, 1.398, 11.801], [5.486, 5.551, 9.407], [4.629, 9.534, 9.333], [3.691, 9.809, 13.499], [6.021, 2.263, 11.668], [0.028, 6.51, 5.381], [8.756, 0.116, 12.047], [10.154, 7.907, 7.534], [0.228, 7.11, 10.782], [5.563, 3.87, 5.107], [4.366, 4.037, 7.406], [3.206, 2.764, 11.44], [4.326, 9.26, 6.161], [7.028, 4.199, 5.809], [9.527, 4.857, 8.989], [10.059, 8.109, 11.856], [3.38, 8.829, 8.525], [7.637, 2.713, 6.017], [5.564, 8.243, 9.844], [5.69, 0.888, 12.527], [1.472, 2.885, 6.078], [3.918, 6.62, 11.171], [7.546, 8.374, 11.972], [7.703, 7.643, 13.465], [0.607, 7.782, 6.211], [2.75, 5.528, 11.04], [0.201, 0.11, 6.332], [8.838, 9.136, 11.4], [4.725, 2.804, 10.883], [0.654, 0.857, 12.412], [6.6, 3.31, 12.736], [4.159, 10.255, 10.728], [1.792, 2.91, 7.669], [9.182, 0.542, 6.02], [5.443, 6.725, 10.545], [8.249, 2.126, 9.474], [9.522, 5.233, 7.43], [7.052, 1.875, 10.502], [2.234, 2.442, 10.19], [10.381, 8.952, 8.766], [7.81, 1.194, 6.517], [5.103, 0.162, 6.554], [3.623, 8.076, 7.1], [0.316, 4.038, 9.411], [9.638, 1.644, 10.158], [5.194, 0.178, 8.161], [0.514, 9.245, 5.497], [6.644, 5.122, 7.104], [0.252, 3.848, 5.605], [9.777, 5.136, 5.843], [4.168, 0.25, 12.3], [2.877, 4.239, 12.034], [8.309, 4.967, 5.121], [7.063, 2.133, 20.474], [5.435, 8.44, 22.068], [5.436, 5.721, 21.884], [1.938, 6.976, 23.465], [1.937, 5.722, 21.884], [8.826, 7.055, 19.244], [2.368, 7.484, 16.51], [5.433, 1.72, 23.457], [5.696, 3.261, 18.427], [3.683, 0.427, 23.822], [4.045, 4.031, 14.945], [7.184, 9.558, 22.354], [0.185, 4.313, 22.371], [1.932, 3.196, 22.075], [7.302, 10.405, 17.388], [7.182, 2.868, 23.891], [8.932, 1.72, 23.46], [8.935, 3.199, 22.078], [5.855, 7.305, 19.258], [9.967, 5.356, 18.592], [8.654, 5.691, 16.95], [7.184, 8.122, 23.887], [1.928, 0.472, 21.87], [8.939, 5.727, 21.89], [8.932, 0.474, 21.871], [1.937, 8.442, 22.067], [0.367, 9.415, 20.311], [0.183, 2.867, 23.893], [5.433, 0.47, 21.87], [2.82, 4.446, 17.921], [3.685, 4.31, 22.364], [1.95, 3.45, 19.397], [0.494, 4.614, 20.152], [7.296, 7.126, 17.872], [3.686, 8.124, 23.886], [1.799, 0.225, 19.704], [9.941, 8.72, 18.698], [0.045, 1.605, 17.001], [5.711, 0.295, 18.67], [0.375, 3.586, 17.566], [5.436, 6.974, 23.466], [1.622, 1.782, 15.786], [8.526, 4.05, 19.094], [3.73, 3.98, 20.305], [7.182, 0.426, 23.826], [3.688, 5.679, 23.838], [3.49, 9.628, 20.118], [1.135, 8.694, 15.36], [3.323, 7.185, 18.366], [3.686, 9.559, 22.35], [0.688, 10.371, 17.936], [6.599, 0.332, 15.592], [7.186, 5.679, 23.844], [4.019, 6.99, 15.519], [8.936, 8.445, 22.076], [0.427, 1.86, 19.679], [8.821, 1.64, 19.91], [5.435, 3.195, 22.072], [0.193, 5.68, 23.847], [1.932, 1.72, 23.458], [8.673, 8.562, 14.345], [5.208, 1.926, 19.793], [7.378, 3.82, 17.424], [3.532, 9.296, 16.877], [0.187, 9.561, 22.352], [0.18, 0.426, 23.827], [8.938, 6.977, 23.472], [4.517, 8.792, 18.577], [7.185, 4.313, 22.369], [3.115, 1.701, 19.286], [3.683, 2.868, 23.887], [0.19, 8.123, 23.886], [7.282, 3.473, 15.489], [7.774, 1.727, 14.335], [6.126, 5.538, 17.193], [8.395, 1.805, 17.734], [2.209, 4.004, 15.872], [5.535, 5.364, 14.934], [8.487, 10.259, 19.236], [9.634, 1.011, 15.357], [1.282, 5.96, 15.595], [9.923, 7.208, 15.465], [6.238, 7.48, 14.138], [9.158, 2.679, 12.569], [5.009, 9.001, 15.17], [1.316, 0.141, 14.337], [8.104, 4.729, 11.979], [8.598, 8.698, 17.127], [6.123, 8.671, 17.145], [0.494, 7.217, 17.807], [8.452, 6.146, 13.549], [4.562, 5.439, 18.897]]}, "structure_after_r2SCAN": {"cell_angstrom": [10.5, 10.5, 29.0], "elements": "Si O O Si O O O O O O O O O O Si O O O O Si O Si O Si O O O Si O O Si O Si Si O O O O O Si O O Si Si Si Si Si O O O O O O Si Si O O O Si Si Si Si O O O O O O Si Si O O O O O Hf O O Hf Hf O O O Hf Hf O Hf O Hf O O Hf O O O O O O O O O O Hf Hf O Hf O Hf Hf Hf O O Hf O O O O O O O O Hf O O O O O O Hf O O Hf O Hf Hf O Hf O Hf Hf Hf O O O O Y O O Y Y O O O Y O O Y Y Y O O O O Y", "tags": "01100000110010110111111101010010011001101110101111100110110000110000011012222112121222122211122222122121112111112111221112112121122211112221212211111111111111111111", "positions_angstrom": [[5.218, 5.362, 7.872], [1.304, 6.202, 11.452], [8.304, 3.851, 9.392], [4.324, 3.213, 5.983], [1.137, 1.319, 5.799], [6.629, 0.207, 6.002], [0.399, 10.289, 7.953], [4.559, 6.758, 7.313], [2.665, 4.946, 9.479], [3.184, 1.585, 12.478], [2.836, 3.386, 5.342], [2.194, 7.564, 6.529], [0.93, 8.087, 9.654], [7.838, 1.337, 8.119], [1.811, 3.584, 9.116], [9.518, 6.131, 10.095], [4.456, 1.588, 6.112], [9.097, 9.269, 9.721], [6.469, 6.121, 11.594], [9.858, 1.448, 11.688], [5.497, 5.562, 9.404], [4.624, 9.541, 9.321], [3.683, 9.788, 13.375], [6.007, 2.294, 11.607], [0.028, 6.51, 5.381], [8.768, 0.202, 11.984], [10.154, 7.907, 7.534], [0.226, 7.144, 10.764], [5.563, 3.87, 5.107], [4.366, 4.037, 7.406], [3.195, 2.788, 11.42], [4.326, 9.26, 6.161], [7.028, 4.199, 5.809], [9.528, 4.879, 8.99], [10.104, 8.192, 11.811], [3.38, 8.829, 8.525], [7.637, 2.713, 6.017], [5.541, 8.249, 9.849], [5.676, 0.907, 12.435], [1.472, 2.885, 6.078], [3.893, 6.623, 11.15], [7.568, 8.416, 11.865], [7.793, 7.706, 13.36], [0.607, 7.782, 6.211], [2.719, 5.541, 11.022], [0.201, 0.11, 6.332], [8.868, 9.205, 11.369], [4.708, 2.869, 10.852], [0.706, 0.854, 12.24], [6.641, 3.325, 12.644], [4.12, 10.306, 10.66], [1.792, 2.91, 7.669], [9.182, 0.542, 6.02], [5.428, 6.731, 10.552], [8.241, 2.155, 9.448], [9.522, 5.233, 7.43], [7.031, 1.885, 10.444], [2.236, 2.448, 10.164], [10.381, 8.952, 8.766], [7.81, 1.194, 6.517], [5.103, 0.162, 6.554], [3.623, 8.076, 7.1], [0.313, 4.06, 9.411], [9.653, 1.663, 10.054], [5.194, 0.178, 8.161], [0.514, 9.245, 5.497], [6.644, 5.122, 7.104], [0.252, 3.848, 5.605], [9.777, 5.136, 5.843], [4.155, 0.278, 12.231], [2.807, 4.247, 12.005], [8.309, 4.967, 5.121], [7.127, 2.151, 20.18], [5.525, 8.414, 21.749], [5.526, 5.694, 21.565], [2.029, 6.949, 23.146], [2.027, 5.695, 21.565], [8.903, 7.071, 18.973], [2.443, 7.465, 16.283], [5.523, 1.694, 23.138], [5.794, 3.279, 18.152], [3.773, 0.4, 23.503], [4.129, 4.012, 14.66], [7.274, 9.531, 22.035], [0.276, 4.286, 22.052], [2.022, 3.169, 21.756], [7.36, 10.419, 17.183], [7.272, 2.841, 23.572], [9.022, 1.694, 23.141], [9.025, 3.172, 21.76], [5.951, 7.291, 18.999], [10.047, 5.374, 18.359], [8.733, 5.676, 16.714], [7.274, 8.095, 23.569], [2.018, 0.445, 21.552], [9.029, 5.7, 21.571], [9.022, 0.447, 21.552], [2.027, 8.416, 21.748], [0.471, 9.395, 20.001], [0.273, 2.84, 23.574], [5.523, 0.443, 21.551], [2.923, 4.472, 17.613], [3.775, 4.284, 22.045], [2.046, 3.442, 19.064], [0.593, 4.581, 19.862], [7.376, 7.133, 17.611], [3.777, 8.097, 23.567], [1.891, 0.21, 19.384], [10.008, 8.738, 18.41], [0.125, 1.641, 16.805], [5.768, 0.308, 18.422], [0.464, 3.638, 17.296], [5.526, 6.947, 23.148], [1.706, 1.794, 15.602], [8.62, 4.03, 18.849], [3.85, 3.902, 19.982], [7.272, 0.399, 23.508], [3.778, 5.652, 23.52], [3.565, 9.629, 19.831], [1.204, 8.67, 15.145], [3.413, 7.174, 18.124], [3.776, 9.532, 22.031], [0.767, 10.345, 17.626], [6.658, 0.346, 15.38], [7.276, 5.652, 23.525], [4.086, 7.002, 15.266], [9.026, 8.418, 21.757], [0.503, 1.853, 19.298], [8.893, 1.692, 19.657], [5.526, 3.168, 21.753], [0.283, 5.653, 23.528], [2.022, 1.694, 23.139], [8.802, 8.65, 14.152], [5.258, 1.973, 19.522], [7.479, 3.841, 17.163], [3.583, 9.299, 16.667], [0.277, 9.534, 22.033], [0.27, 0.399, 23.508], [9.028, 6.95, 23.153], [4.608, 8.776, 18.335], [7.275, 4.286, 22.05], [3.178, 1.691, 18.926], [3.773, 2.841, 23.569], [0.28, 8.097, 23.567], [7.419, 3.494, 15.239], [7.86, 1.699, 14.168], [6.203, 5.547, 16.92], [8.471, 1.825, 17.471], [2.284, 3.997, 15.574], [5.578, 5.386, 14.695], [8.577, 10.283, 18.961], [9.741, 1.026, 15.136], [1.37, 5.959, 15.313], [10.02, 7.198, 15.252], [6.368, 7.522, 14.074], [9.258, 2.764, 12.419], [5.06, 9.041, 14.996], [1.325, 0.128, 14.208], [8.137, 4.744, 11.94], [8.654, 8.705, 16.869], [6.191, 8.686, 16.92], [0.564, 7.204, 17.533], [8.568, 6.221, 13.405], [4.664, 5.427, 18.622]]}, "run_times": ["melt and quench of 2 cells with the learned potential PET-MAD, 64 runs (164 atoms): 2,638 to 8,267 s each on 4 vCPUs (AMD EPYC, Intel Xeon).", "r²SCAN relaxation, 128 runs (164 atoms): 107 to 719 s each on 16 vCPUs (AMD EPYC, Intel Xeon).", "HSE06 single point, 4 runs (164 atoms): 399 to 619 s each on 16 vCPUs (AMD EPYC, Intel Xeon)."]}